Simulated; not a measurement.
{"formula": "CaSn(PO4)2", "space_group": "C2/m", "property": "band gap under pressure", "method": {"name": "r²SCAN, from cells of slightly less and more volume with the shape and atoms relaxed, at 0 K", "program": "dft", "known_error": "In our tests of r²SCAN on nine mostly stiff crystals without moments, the gap's dE/d ln V was on average 1.0 eV from the measured one and its dE/dP 7 meV per GPa, though a soft crystal's error per GPa can be many times that."}, "notes": ["The slopes leave out spin–orbit coupling, which can change them.", "The remaining notes are on the crystal's structure and ground state.", "The gap in r²SCAN is typically 20 to 30% too narrow, by our tests."], "values": {"gap_slope_with_pressure_meV_per_GPa": 66.1, "gap_slope_with_log_volume_eV": -4.51, "least_direct_gap_slope_with_log_volume_eV": -4.46, "hydrostatic_bulk_modulus_GPa": 68.2}, "structure": {"cell": {"a": 7.995, "b": 5.278, "c": 7.177, "beta": 91.45}, "sites": [["Ca", "2a", 0, 0, 0], ["Sn", "2c", 0, 0, 0.5], ["P", "4i", 0.3613, 0, 0.7274], ["O", "4i", 0.247, 0, 0.5527], ["O", "4i", 0.2791, 0, 0.9124], ["O", "8j", 0.0257, 0.2588, 0.2861]], "relaxed_in": "r²SCAN", "starting_structure": "a calculated one, made by putting other elements into a structure from the Materials Project or the Crystallography Open Database and relaxing it with the learned potential PET-OMat"}, "ground_state": {"method": "r²SCAN", "program": "dft", "energy_above_hull_meV_per_atom": 2, "band_gap_eV": 4.36, "band_gap_with_spin_orbit_eV": 4.36, "magnetic_order": "none"}, "notes_on_the_results": {"notes": ["With 2% less and more volume (steps of 0.02 in ln V), and the shape and atoms relaxed, the pressure changes by +1.43 and −1.30 GPa, which is a bulk modulus of 68.2 GPa. Each 1% of volume changes a by 0.50%, b by 0.10% and c by 0.39%, and the angles too.", "The r²SCAN gap changes by +94 meV when squeezed and by −87 meV when stretched, so dE/d ln V is −4.51 eV and dE/dP is 66.1 meV per GPa.", "The least direct gap changes by +93 meV when squeezed and by −86 meV when stretched, so its dE/d ln V is −4.46 eV and its dE/dP is 65.3 meV per GPa."]}, "run_times": {"this_property": ["r²SCAN relaxation in a fixed cell, 9 runs (12 atoms, 288 k-points): from 9 s (2 steps) to 19 s (6 steps) on 16 vCPUs (AMD EPYC), summing to 2.1 min.", "r²SCAN single point with band energies, 3 runs (12 atoms, 60 k-points, bands at 42 k-points): 11 to 13 s each on 4 vCPUs (AMD EPYC), summing to 36 s.", "Together these used 36 vCPU-minutes."]}}